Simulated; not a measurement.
{"material": "amorphous SiO₂/largely crystalline HfO₂ with an oxide layer of 50% Al and 50% Tc", "family": "dipole layers between amorphous silica and largely crystalline hafnia", "design": {"dopant": "Tc", "codopant": "Al", "share": 50}, "added_cations_1e14_per_cm2": {"Al": 3.63, "Tc": 3.63}, "method": "Learned potentials made this structure. NEP89 quenched the two films, and PET-MAD relaxed them, and then, with every mass set to 25 u, melted the middle of the stack at 5000 K, held it at 3200 K for 4.5 ps, cooled it to 1400 K in 9 ps and then to 100 K, and relaxed it. r²SCAN at 500 eV (PAW, Γ point, dipole correction) then relaxed it for up to 12 steps, towards 0.12 eV/Å. Atoms tagged 0 stayed where the potentials put them, and those tagged 2 moved as one body. The undoped stacks' and crystalline oxides' values were calculated beforehand in the DFT code, with the same PAW files. A threshold shift is the vacuum step of a blank, which is the same stack with a layer of HfO₂, less this stack's. In trials with Tc alone, no chain of bonds joined the silica to the hafnia in 8 of 11 cells. The shift of such a cell is that of two separate faces with the oxide between them, and not of a bonded gate stack.", "check_against_measurements": "This method missed its check: for six elements, differences between mean shifts were 0.32 V off, where 0.25 was allowed and predicting no change gives 0.44. That supports a large change's direction, and not its size. The other quantities are unchecked. Measured with Al alone, in other stacks: +40 mV for each 10¹⁴/cm² (Suarez-Segovia et al., IEEE Electron Device Letters), and +0.12 V for 0.56 nm of its oxide (Zheng et al., IEEE Transactions on Electron Devices, 2022). No measured shift was compared for Tc.", "limits": "There is no silicon channel, gate metal or fixed charge, and the layer was put at the interface by hand. The potentials have no explicit long-range electrostatics. PET-MAD's energies favour large dipoles more than r²SCAN's do, so it probably exaggerates differences between layers. The slab's free faces can set its gap. The melt's height is fixed by an assumed volume for each oxide, which the added thickness mostly repeats.", "note": "This is one small glass. Its step scatters from glass to glass by 0.6 to 1.2 V, depending on the layer, so only the mean of many is a prediction. A state's shares are as the DFT code divides it among the atoms, and another division would give other shares.", "zero_of_the_shifts": "The blank only adds HfO₂ to HfO₂, which should shift nothing, yet its vacuum step lies 0.26 ± 0.05 V from that of the stack with no layer, for an unknown cause. So the zero of these shifts is unsure by about that much, and those from the blank were mostly more negative than the measured ones.", "left_out_of_the_mean_because": "the gap was under 0.2 eV", "r2SCAN": {"vacuum_step_hafnia_less_silica_eV": -0.26, "slab_gap_eV": 0.068, "highest_filled_state_shares": {"O": 0.92, "Si": 0.0, "Hf": 0.04, "Tc": 0.02, "Al": 0.02}, "lowest_empty_state_shares": {"O": 0.5, "Si": 0.02, "Hf": 0.0, "Tc": 0.49, "Al": 0.0}, "threshold_shift_V": -1.24, "largest_force_left_eV_per_angstrom": 0.099, "dopants": {"Al": {"effective_coordination_number": 4.02, "oxygen_bond_angstrom": 1.784, "share_of_its_oxygens_on_Si": 0.2, "share_of_its_oxygens_on_Hf": 0.6}, "Tc": {"effective_coordination_number": 3.86, "oxygen_bond_angstrom": 1.711, "share_of_its_oxygens_on_Si": 0.19, "share_of_its_oxygens_on_Hf": 0.19}}, "Si_O_Si_bridges": 45, "oxygens_on_one_Si": 7, "O_O_bonds": 0}, "structure_from_the_learned_potentials": {"cell_angstrom": [10.5, 10.5, 31.0], "elements": "O Si O O O O Si O O O Si O O O Si O O Si O Si O Si O O O Si O Si Si O Si Si O O O O Si O O O O O Si O O O O O Si Si Si Si O O O O O O O O Si O O Si Si Si O O Si O Si O O Hf O Hf Hf Hf Hf O Hf O Hf Hf O O Hf O Hf O Hf O Hf O O Hf O O O Hf O Hf O O O O O O O O O O Hf O O O O O O O O O O O Hf Hf Hf O Hf O O Hf O O O O Hf O Hf O Hf O O O Tc O O O O O Tc O O Al O O O O Tc O Al O O O Al O O O O Al Tc O", "tags": "0101000010011010010001010111010000100011110111101101010110111110100100111122112212211212121122221111122122211221212221111222122111121211122221211111111111111111111111111111", "positions_angstrom": [[2.121, 7.28, 5.491], [6.434, 9.572, 9.939], [10.264, 1.556, 8.226], [3.707, 0.224, 12.754], [2.691, 8.242, 7.98], [8.355, 8.876, 7.045], [4.831, 10.38, 6.374], [0.05, 10.174, 6.265], [5.464, 1.697, 12.014], [6.27, 8.581, 8.613], [0.687, 0.964, 7.002], [2.454, 9.091, 11.325], [1.474, 2.387, 10.075], [10.127, 7.461, 5.862], [1.458, 8.322, 12.334], [0.096, 8.623, 8.278], [5.405, 4.219, 6.64], [5.287, 4.997, 10.364], [1.073, 3.748, 7.83], [0.381, 2.865, 8.985], [3.674, 9.359, 5.796], [9.097, 3.371, 11.352], [3.021, 3.514, 5.967], [1.556, 8.782, 13.886], [0.8, 4.905, 5.507], [4.159, 2.075, 12.924], [4.359, 1.738, 14.492], [1.534, 9.138, 15.457], [0.868, 6.426, 6.074], [5.794, 3.444, 10.232], [1.425, 3.586, 6.255], [3.498, 0.993, 8.597], [4.831, 1.484, 5.9], [4.603, 10.494, 7.967], [7.869, 9.204, 10.69], [6.742, 6.724, 6.883], [9.913, 8.779, 6.815], [4.023, 2.496, 8.199], [3.472, 0.678, 10.165], [1.391, 4.625, 11.334], [6.467, 0.72, 9.783], [8.427, 4.588, 12.186], [6.857, 8.356, 7.127], [3.77, 5.4, 10.834], [2.019, 6.808, 12.442], [9.67, 3.628, 9.816], [6.28, 5.802, 11.339], [1.055, 6.288, 7.693], [2.271, 5.93, 11.099], [7.431, 5.863, 12.491], [1.317, 7.613, 8.583], [8.82, 8.607, 11.857], [0.813, 2.128, 5.852], [10.449, 8.646, 11.76], [2.126, 0.716, 7.744], [1.906, 8.079, 16.576], [2.641, 2.47, 12.404], [6.137, 9.443, 6.131], [7.955, 2.225, 11.249], [1.587, 6.944, 10.018], [3.754, 10.036, 11.278], [10.4, 2.789, 12.155], [10.417, 9.563, 15.674], [5.452, 5.758, 7.254], [6.42, 2.038, 10.773], [3.242, 7.932, 6.462], [4.287, 6.706, 6.647], [5.138, 9.264, 10.902], [4.372, 2.923, 6.656], [5.309, 5.519, 8.86], [1.409, 3.034, 11.57], [8.416, 7.114, 12.158], [6.166, 4.418, 19.938], [0.733, 0.257, 19.834], [2.58, 3.289, 23.488], [4.331, 4.703, 23.974], [3.292, 8.315, 17.99], [6.165, 3.125, 21.442], [4.33, 9.95, 23.988], [6.085, 5.815, 23.694], [6.047, 8.347, 21.347], [9.579, 3.286, 23.492], [0.83, 4.701, 23.974], [2.702, 3.12, 21.355], [3.096, 3.98, 19.651], [2.58, 0.563, 23.692], [7.706, 5.724, 20.08], [4.329, 8.577, 25.459], [5.77, 7.522, 15.245], [7.826, 3.328, 25.447], [2.49, 8.07, 21.375], [9.93, 6.184, 16.404], [9.581, 2.035, 25.076], [2.58, 8.537, 23.504], [4.327, 3.331, 25.445], [0.832, 9.949, 23.988], [7.942, 7.222, 21.423], [10.292, 1.902, 20.217], [2.89, 2.507, 17.151], [4.42, 5.686, 19.958], [7.788, 9.727, 21.916], [7.832, 4.701, 23.978], [0.83, 6.135, 25.505], [7.72, 1.918, 21.068], [4.331, 0.892, 25.504], [6.078, 3.291, 23.49], [6.078, 8.538, 23.504], [7.376, 2.959, 16.757], [4.619, 1.899, 21.284], [0.831, 0.891, 25.506], [0.833, 3.33, 25.445], [4.418, 5.227, 17.996], [2.581, 7.282, 25.083], [2.54, 9.386, 19.85], [7.836, 6.135, 25.508], [9.58, 0.558, 23.696], [6.083, 0.564, 23.694], [0.914, 4.064, 21.814], [4.321, 4.439, 21.848], [7.54, 5.449, 17.635], [0.694, 7.205, 21.29], [9.582, 5.813, 23.69], [9.579, 8.535, 23.503], [4.33, 6.136, 25.503], [4.155, 0.291, 20.139], [7.829, 9.949, 23.99], [6.081, 2.039, 25.075], [4.313, 7.142, 21.606], [9.58, 3.378, 21.216], [6.117, 9.994, 20.04], [5.06, 4.041, 15.879], [2.581, 2.04, 25.074], [6.039, 7.031, 19.753], [2.579, 5.815, 23.689], [0.815, 9.743, 21.836], [3.861, 10.35, 18.052], [9.637, 8.401, 21.443], [7.831, 0.89, 25.509], [9.582, 7.281, 25.083], [0.831, 8.576, 25.459], [6.082, 7.284, 25.085], [7.812, 4.509, 21.877], [7.826, 8.575, 25.461], [4.606, 3.814, 13.082], [4.099, 4.587, 14.617], [4.861, 7.817, 16.949], [4.267, 9.658, 21.821], [2.384, 1.372, 20.425], [6.053, 0.602, 16.378], [1.117, 0.275, 17.907], [9.512, 0.019, 14.41], [2.509, 4.195, 14.912], [6.803, 6.151, 13.943], [4.143, 0.01, 14.507], [8.526, 9.532, 13.236], [0.243, 0.804, 13.62], [8.983, 7.357, 18.766], [5.2, 9.149, 14.449], [8.57, 6.736, 17.21], [2.633, 10.387, 15.572], [7.812, 0.239, 20.374], [2.938, 7.01, 19.455], [9.309, 4.644, 19.757], [9.372, 9.801, 19.967], [3.819, 3.61, 18.053], [4.177, 6.341, 14.561], [8.534, 1.13, 15.159], [5.222, 2.314, 18.489], [7.772, 0.934, 18.568], [2.602, 0.848, 17.218], [6.605, 1.704, 17.536], [7.684, 7.849, 16.15]]}, "structure_after_r2SCAN": {"cell_angstrom": [10.5, 10.5, 31.0], "elements": "O Si O O O O Si O O O Si O O O Si O O Si O Si O Si O O O Si O Si Si O Si Si O O O O Si O O O O O Si O O O O O Si Si Si Si O O O O O O O O Si O O Si Si Si O O Si O Si O O Hf O Hf Hf Hf Hf O Hf O Hf Hf O O Hf O Hf O Hf O Hf O O Hf O O O Hf O Hf O O O O O O O O O O Hf O O O O O O O O O O O Hf Hf Hf O Hf O O Hf O O O O Hf O Hf O Hf O O O Tc O O O O O Tc O O Al O O O O Tc O Al O O O Al O O O O Al Tc O", "tags": "0101000010011010010001010111010000100011110111101101010110111110100100111122112212211212121122221111122122211221212221111222122111121211122221211111111111111111111111111111", "positions_angstrom": [[2.121, 7.28, 5.491], [6.436, 9.569, 9.935], [10.264, 1.556, 8.226], [3.732, 0.132, 12.755], [2.691, 8.242, 7.98], [8.355, 8.876, 7.045], [4.831, 10.38, 6.374], [0.05, 10.174, 6.265], [5.452, 1.632, 11.986], [6.27, 8.581, 8.613], [0.687, 0.964, 7.002], [2.44, 9.072, 11.293], [1.477, 2.386, 10.067], [10.127, 7.461, 5.862], [1.441, 8.281, 12.283], [0.096, 8.623, 8.278], [5.405, 4.219, 6.64], [5.292, 4.977, 10.362], [1.073, 3.748, 7.83], [0.381, 2.865, 8.985], [3.674, 9.359, 5.796], [9.102, 3.358, 11.344], [3.021, 3.514, 5.967], [1.404, 8.749, 13.837], [0.8, 4.905, 5.507], [4.156, 1.989, 12.929], [4.416, 1.617, 14.485], [1.579, 8.98, 15.439], [0.868, 6.426, 6.074], [5.789, 3.423, 10.225], [1.425, 3.586, 6.255], [3.498, 0.993, 8.597], [4.831, 1.484, 5.9], [4.603, 10.494, 7.967], [7.873, 9.204, 10.685], [6.742, 6.724, 6.883], [9.913, 8.779, 6.815], [4.023, 2.496, 8.199], [3.471, 0.661, 10.161], [1.426, 4.586, 11.38], [6.475, 0.71, 9.766], [8.466, 4.592, 12.166], [6.857, 8.356, 7.127], [3.779, 5.37, 10.828], [2.048, 6.793, 12.428], [9.675, 3.626, 9.813], [6.291, 5.765, 11.344], [1.055, 6.288, 7.693], [2.286, 5.897, 11.098], [7.437, 5.829, 12.501], [1.317, 7.613, 8.583], [8.835, 8.58, 11.822], [0.813, 2.128, 5.852], [10.45, 8.559, 11.644], [2.126, 0.716, 7.744], [1.861, 7.782, 16.415], [2.617, 2.355, 12.413], [6.137, 9.443, 6.131], [7.95, 2.223, 11.245], [1.602, 6.9, 10.001], [3.751, 10.001, 11.259], [10.395, 2.753, 12.144], [10.518, 9.686, 15.67], [5.452, 5.758, 7.254], [6.416, 2.02, 10.769], [3.242, 7.932, 6.462], [4.287, 6.706, 6.647], [5.137, 9.238, 10.877], [4.372, 2.923, 6.656], [5.309, 5.519, 8.86], [1.417, 2.989, 11.582], [8.368, 7.126, 12.186], [6.378, 3.956, 19.935], [0.965, -0.231, 19.927], [2.817, 2.762, 23.513], [4.568, 4.176, 23.999], [3.177, 8.021, 17.988], [6.392, 2.673, 21.459], [4.567, 9.423, 24.012], [6.322, 5.288, 23.719], [6.283, 7.853, 21.366], [9.816, 2.758, 23.517], [1.067, 4.174, 23.999], [2.95, 2.663, 21.378], [3.31, 3.558, 19.677], [2.817, 0.036, 23.716], [7.933, 5.23, 20.102], [4.566, 8.049, 25.484], [5.777, 7.372, 15.31], [8.063, 2.801, 25.472], [2.722, 7.582, 21.411], [9.892, 5.984, 16.243], [9.818, 1.507, 25.101], [2.817, 8.01, 23.529], [4.564, 2.804, 25.47], [1.068, 9.422, 24.012], [8.178, 6.724, 21.45], [10.533, 1.43, 20.201], [3.022, 2.08, 17.201], [4.644, 5.263, 19.88], [8.023, 9.226, 21.933], [8.069, 4.174, 24.002], [1.067, 5.608, 25.53], [7.938, 1.441, 21.056], [4.568, 0.365, 25.529], [6.314, 2.764, 23.515], [6.315, 8.011, 23.529], [7.714, 2.581, 16.892], [4.867, 1.429, 21.253], [1.068, 0.364, 25.531], [1.07, 2.802, 25.47], [4.623, 4.747, 17.932], [2.818, 6.755, 25.108], [2.766, 8.938, 19.921], [8.073, 5.608, 25.533], [9.817, 0.031, 23.721], [6.32, 0.036, 23.719], [1.146, 3.565, 21.83], [4.567, 3.949, 21.867], [7.658, 5.06, 17.604], [0.924, 6.736, 21.283], [9.819, 5.286, 23.715], [9.816, 8.007, 23.528], [4.567, 5.609, 25.528], [4.397, -0.195, 20.188], [8.066, 9.421, 24.014], [6.318, 1.512, 25.1], [4.529, 6.644, 21.566], [9.818, 2.896, 21.222], [6.348, 9.506, 20.084], [5.466, 3.872, 15.736], [2.818, 1.512, 25.098], [6.296, 6.568, 19.748], [2.816, 5.288, 23.714], [1.037, 9.265, 21.846], [4.098, 9.957, 18.098], [9.849, 7.91, 21.47], [8.068, 0.363, 25.534], [9.819, 6.754, 25.108], [1.068, 8.049, 25.484], [6.319, 6.757, 25.11], [8.044, 4.018, 21.883], [8.063, 8.048, 25.486], [4.557, 3.71, 13.068], [4.261, 4.397, 14.704], [4.745, 7.516, 16.94], [4.497, 9.152, 21.853], [2.618, 0.918, 20.429], [6.355, 0.327, 16.231], [1.454, -0.44, 17.964], [9.729, 0.044, 14.29], [2.748, 3.923, 15.219], [6.83, 6.043, 13.964], [4.229, -0.119, 14.49], [8.669, 9.549, 13.212], [0.465, 0.724, 13.431], [9.142, 6.913, 18.782], [5.24, 8.988, 14.451], [8.604, 6.411, 17.219], [2.761, 10.137, 15.571], [8.028, -0.243, 20.407], [3.14, 6.598, 19.372], [9.526, 4.154, 19.757], [9.592, 9.338, 19.993], [3.98, 3.159, 18.086], [4.225, 6.145, 14.596], [8.794, 1.273, 14.886], [5.436, 1.905, 18.414], [7.914, 0.415, 18.558], [2.822, 0.425, 17.31], [6.849, 1.304, 17.522], [7.621, 7.604, 16.338]]}, "run_times": ["melt and quench of 2 cells with the learned potential PET-MAD, 64 runs (172 atoms): 3,551 to 6,414 s each on 4 vCPUs (AMD EPYC, Intel Xeon).", "r²SCAN relaxation, 128 runs (172 atoms): 168 to 1,793 s each on 16 vCPUs (AMD EPYC, Intel Xeon).", "HSE06 single point, 2 runs (172 atoms): 1,101 to 1,253 s each on 16 vCPUs (AMD EPYC, Intel Xeon)."]}